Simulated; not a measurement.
{"formula": "NaAcCoO4", "space_group": "P2_1/m", "property": "relaxed structure and formation energy", "method": {"name": "r²SCAN+U (U = 2.3 eV on Co)", "program": "dft", "known_error": "On oxides and halides with a U in our tests, it missed measured formation enthalpies by 0.03 eV per atom and volumes by 1% on average."}, "notes": ["A learned potential took the relaxation's first steps, and DFT finished it. No distortion of lower symmetry was looked for, except any that an order of spins or orbitals brings, so the crystal may be unstable against one.", "The values with spin–orbit coupling rest on a further run, with no atom moved and the spins started along c. All the others leave it out.", "The hull is built from a list of measured and predicted phases of these elements, in the same method. Most of those were relaxed by a learned potential and then loosely by DFT, which in a few left the potential's cell as it was.", "The energies of the metals with a U, and of O₂, F₂ and Cl₂, each have a shift that is fitted to measured formation enthalpies.", "A label such as O1 counts that element's sites, in the structure's order.", "The formation energy is relative to bcc Na, Co's fitted energy, fcc Ac and O₂'s fitted energy.", "Our list of phases has no other structure of this formula, so none was compared.", "Actinium has no stable isotope, so this crystal is radioactive.", "Its gap is called direct or indirect in the zone of the magnetic cell, which is twice as large as the crystal's primitive cell and folds its bands.", "In our tests on oxides, the gap in r²SCAN with a U missed measured ones by 0.5 eV on average, and was about as often too wide as too narrow.", "r²SCAN+U can choose the wrong magnetic order, or give one to a crystal that really has none."], "values": {"formation_energy_eV_per_atom": -2.069, "energy_above_hull_meV_per_atom": 172, "band_gap_eV": 1.91, "gap_is_direct": true, "least_direct_gap_eV": 1.91, "density_g_per_cm3": 4.84, "volume_Å3_per_atom": 18.28, "magnetic_order": "antiferromagnetic", "kind_of_order_is_decided_in_this_method": true, "net_moment_μB_per_formula_unit": 0.0, "formation_energy_with_spin_orbit_eV_per_atom": -2.067, "band_gap_with_spin_orbit_eV": 1.9, "dimensions_of_bonding": 3, "is_polar": false, "nearest_neighbours_Å": {"Co–O": 1.78, "Na–O": 2.24, "Ac–O": 2.48}, "neighbours": {"Na": "6 O (4 at 2.24 to 2.44 and 2 at 2.96 Å)", "Co": "4 O (1 at 1.78 and 3 at 1.79 Å) [CoO₄ tetrahedron, angles 102 to 115°]", "Ac": "8 O (6 at 2.48 to 2.69 and 2 at 3.16 Å)", "O1": "1 Co at 1.78 Å, 3 Na (1 at 2.24 and 2 at 2.96 Å) and 1 Ac at 2.48 Å", "O2": "1 Co at 1.79 Å, 1 Na at 2.43 Å and 3 Ac (1 at 2.69 and 2 at 3.16 Å)", "O3": "1 Co at 1.79 Å, 1 Na at 2.44 Å and 2 Ac at 2.50 and 2.57 Å"}, "shortest_distances_of_other_pairs_Å": {"Na–Co": 3.14, "Co–Ac": 3.21, "Na–Ac": 3.39, "Na–Na": 3.64}, "lowest_mixture_of_other_formulas": [{"formula": "NaCoO2", "space_group": "R-3m", "share_of_atoms": 0.571, "formation_energy_eV_per_atom": -1.532, "structure_is_from": "the Materials Project"}, {"formula": "Ac2O2(O2)", "space_group": "C2/m", "share_of_atoms": 0.429, "formation_energy_eV_per_atom": -3.186, "structure_is_by_analogy": true}], "energy_above_that_mixture_meV_per_atom": 172}, "structure": {"cell": {"a": 6.407, "b": 5.643, "c": 7.123, "beta": 96.49}, "sites": [["Na", "2e", 0.087, 0.25, 0.1505], ["Co", "2e", 0.8216, 0.25, 0.6639], ["Ac", "2e", 0.3106, 0.25, 0.6044], ["O", "2e", 0.0473, 0.25, 0.8338], ["O", "2e", 0.9124, 0.25, 0.4356], ["O", "4f", 0.3524, 0.5031, 0.3224]], "relaxed_in": "r²SCAN+U (U = 2.3 eV on Co)", "before_relaxation": {"source": "a calculated one from the Alexandria database", "space_group": "P2_1/m", "cell": {"a": 6.403, "b": 5.731, "c": 7.192, "beta": 95.87}, "sites": [["Na", "2e", 0.0914, 0.25, 0.1481], ["Co", "2e", 0.8213, 0.25, 0.664], ["Ac", "2e", 0.3104, 0.25, 0.5999], ["O", "2e", 0.048, 0.25, 0.8315], ["O", "2e", 0.9162, 0.25, 0.4376], ["O", "4f", 0.3546, 0.5054, 0.3228]]}}, "notes_on_the_results": {"notes": ["Through its 6 O, Na shares a face with 1 Ac, edges with 2 Na, 2 Co and 2 Ac, and corners with 2 Na (Na–O–Na 145°), 2 Co and 3 Ac. Through its 4 O, Co shares edges with 2 Na and 4 Ac, and corners with 2 Na. Through its 8 O, Ac shares a face with 1 Na, edges with 2 Na, 4 Co and 4 Ac, and corners with 3 Na and 2 Ac.", "Occupations of the d shells' natural orbitals, out of 1 for each spin, with U = 2.3 eV on Co: Co, majority 1.00 × 2, 0.99 × 3 and minority 0.45, 0.43, 0.41, 0.33, 0.31."]}, "run_times": {"relaxation_and_ground_state": ["The learned potential PET-OMat, first guess at the structure, which DFT may not use (14 atoms): 12 s on 4 vCPUs (Intel Xeon).", "r²SCAN+U single point, 9 runs (14 atoms): from 24 s (36 k-points, light settings) to 4.0 min (36 k-points, spin-polarised) on 4 vCPUs (Intel Xeon), summing to 9.2 min.", "r²SCAN+U single point, 12 runs (spin-polarised): from 16 s (28 atoms, 18 k-points, light settings) to 2.0 min (28 atoms, 80 k-points) on 16 vCPUs (Intel Xeon), summing to 6.2 min.", "r²SCAN+U relaxation, 3 runs (14 atoms, 36 k-points, spin-polarised): from 43 s (2 steps) to 8.7 min (41 steps) on 16 vCPUs (Intel Xeon), summing to 12 min.", "r²SCAN+U search for the lowest filling of the orbitals (14 atoms, 12 k-points, spin-polarised, light settings): 33 s on 4 vCPUs (Intel Xeon).", "r²SCAN+U single point with band energies, 3 runs (28 atoms, spin-polarised): from 62 s (12 k-points, bands at 13 k-points) to 3.3 min (80 k-points, bands at 106 k-points) on 16 vCPUs, summing to 6.0 min.", "r²SCAN+U+SOC single point with band energies (28 atoms, 12 k-points, bands at 13 k-points): 8.6 min on 16 vCPUs (Intel Xeon).", "Together these used 9.3 vCPU-hours."]}}